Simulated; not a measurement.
{"material": "amorphous La₇₁Zr₂₉ oxynitride with 31% N", "family": "amorphous high-κ oxides", "design": {"base": "La", "second": "Zr", "second_percent": 29, "third": null, "third_percent": 0, "fourth": null, "fourth_percent": 0, "nitrogen": 31}, "nominal_atomic_percent": {"La": 29.29, "N": 18.21, "O": 40.54, "Zr": 11.96}, "method": "One cell of this glass, which learned potentials quenched from the melt and DFT then relaxed. One cell's values scatter about the glass's. Springs kept the hot anions from pairing. So fast a quench leaves more disorder than a real glass has, and the composition may really crystallise or unmix. VASP then calculated the cells in r²SCAN+rVV10 at one k-point, without spin. A cell counts as relaxed if no force is over 0.15 eV/Å. A learned potential proposes how the ions follow a strain or a field, and directions in which it slides are pinned. That can leave one cell's modulus a fifth too high. The moduli are Voigt's averages, an upper bound. Neighbours are counted within 1.32 times the cation's usual distance to its three nearest anions, and their means are over the cations. The mean bond length averages each kind of bond's median. The formation energy is from the elements' crystals and molecules, whose runs had their own cutoff and k-meshes, with no correction. The electrons' responses are plain r²SCAN's. The spectrum is of independent electrons on a finer mesh, with the empty bands raised by HSE06's shift. Tauc's line is fitted where α is 30,000 to 200,000 per cm, and no gap is given where it ends well below the cells' lowest transitions. The index is at 633 nm, from ε∞ in a finite field, with that spectrum's dispersion.", "check_against_measurements": {"summary": "Against measurements on dense films and bulk glasses of oxides and oxynitrides, this method's mean error, and its root-mean-square error in a change, were: density 1% low and 5% (45 cases); Young's modulus 18% low and 21% (29 cases); index 1% high and 3% (34 cases); dielectric constant κ 3% low and 37% (76 cases); Tauc gap 13% low and 23% (31 cases, and 1 with no value). Over amorphous materials of all sorts, they were 1% high and 2% for 50 bond lengths, and 1% high and 13% for 53 coordination numbers. No formation energy or thermal conductivity was compared.", "properties": {"density": {"bar": "met", "least_change_taken_as_resolved": "12%"}, "Young's modulus": {"bar": "missed, with an error in a change of 21% (23% among films), against a bar of 11% and 64% for predicting no change", "least_change_taken_as_resolved": "26%"}, "refractive index": {"bar": "missed, with an error in a change of 4.1% among films, against a bar of 3.5% and 19% for predicting no change", "least_change_taken_as_resolved": "7%"}, "dielectric constant κ": {"bar": "missed, with an error in a change of 37% (45% among films), against a bar of 15% and 90% for predicting no change", "least_change_taken_as_resolved": "57%"}, "Tauc gap": {"bar": "missed, with an error in a change of 23%, against a bar of 9% and 39% for predicting no change", "least_change_taken_as_resolved": "26%"}, "mean bond length": {"bar": "missed, with an error in a change of 2.7% among films, against a bar of 2% and 22% for predicting no change", "least_change_taken_as_resolved": "4%"}, "mean coordination number": {"bar": "missed, with an error in a change of 13% (15% among films), against a bar of 10% and 69% for predicting no change", "least_change_taken_as_resolved": "17%"}}}, "known_limit": "In the comparison with measurements, five of nine films with much La or Zr had a calculated κ of 1.6 to 1.8 times the measured one, though two of LaLuO₃ had a third too little. So a rise in κ that comes from adding either may not be real.", "atoms_in_the_cell": {"La": 30, "N": 18, "O": 42, "Zr": 12}, "density_g_per_cm3": 5.992, "youngs_modulus_gpa": 71.237, "mean_coordination": 5.762, "mean_bond_length_angstrom": 2.383, "formation_energy_ev_per_atom": -2.985, "bulk_modulus_gpa": 65.187, "shear_modulus_gpa": 27.028, "failures": [], "structure_from_the_learned_potential": {"cubic_cell_side_angstrom": 11.96, "positions_angstrom": {"La": [[10.759, 8.999, 6.259], [11.699, 6.594, 3.901], [9.671, 11.651, 2.949], [2.32, 7.544, 6.539], [10.753, 2.588, 4.752], [11.4, 11.329, 11.538], [10.393, 7.751, 0.462], [2.064, 10.677, 9.024], [4.994, 10.972, 3.939], [5.666, 3.399, 10.69], [11.781, 7.591, 9.096], [5.749, 7.974, 5.981], [8.128, 6.899, 9.601], [8.716, 1.868, 0.318], [1.568, 11.13, 5.374], [11.21, 4.149, 10.957], [2.251, 4.729, 1.237], [1.027, 1.382, 2.118], [3.826, 10.728, 0.593], [4.162, 1.074, 7.122], [5.506, 4.909, 7.46], [7.054, 2.625, 4.898], [5.887, 6.874, 0.449], [0.162, 1.586, 8.108], [4.633, 8.388, 9.681], [8.338, 1.986, 8.274], [3.362, 7.73, 3.064], [2.982, 3.999, 4.931], [8.202, 8.557, 3.399], [2.671, 5.271, 9.45]], "N": [[8.029, 8.086, 11.762], [5.867, 5.88, 10.174], [3.782, 3.201, 0.149], [7.593, 10.569, 2.206], [0.805, 3.16, 5.802], [3.733, 8.265, 0.091], [1.873, 0.327, 7.396], [6.203, 1.713, 9.136], [4.426, 10.589, 8.477], [0.207, 9.088, 10.894], [7.834, 4.99, 4.354], [5.845, 10.285, 11.153], [1.25, 5.859, 11.228], [8.92, 11.355, 11.03], [1.029, 7.731, 1.755], [10.687, 9.864, 1.697], [11.932, 6.765, 6.63], [7.561, 11.25, 8.087]], "O": [[7.153, 5.379, 1.728], [4.438, 0.495, 2.102], [4.48, 7.132, 7.714], [0.479, 4.016, 8.897], [6.006, 7.61, 3.342], [2.686, 2.974, 2.756], [10.209, 6.278, 10.281], [8.759, 2.566, 3.011], [3.773, 8.903, 5.177], [3.723, 0.325, 10.753], [4.737, 3.11, 6.242], [7.41, 6.551, 7.27], [6.42, 2.388, 0.674], [8.851, 1.212, 5.87], [4.309, 5.732, 2.048], [0.967, 0.771, 10.131], [6.782, 9.799, 5.144], [4.943, 5.8, 5.231], [11.912, 0.44, 3.974], [3.485, 0.236, 5.045], [9.646, 2.541, 10.114], [2.386, 5.231, 7.15], [0.973, 9.463, 7.264], [9.458, 7.319, 5.203], [5.391, 3.458, 3.43], [0.34, 9.103, 4.326], [3.357, 2.987, 9.313], [2.042, 6.176, 4.261], [2.334, 7.793, 9.37], [6.198, 0.47, 5.45], [10.58, 11.735, 8.381], [9.515, 4.048, 0.616], [1.343, 11.329, 1.048], [9.73, 6.701, 2.412], [10.23, 4.207, 6.5], [9.651, 8.68, 8.533], [9.35, 10.386, 4.99], [7.533, 3.837, 6.961], [10.745, 0.997, 1.235], [1.059, 2.852, 0.157], [2.863, 10.005, 2.793], [10.958, 4.42, 3.345]], "Zr": [[7.642, 10.11, 0.184], [9.027, 4.666, 2.469], [2.57, 1.97, 10.825], [1.743, 7.829, 11.674], [9.166, 10.605, 9.127], [8.728, 5.552, 6.055], [7.798, 11.345, 6.04], [5.964, 5.482, 3.427], [0.692, 9.652, 2.36], [0.289, 4.731, 6.993], [5.786, 11.607, 9.57], [4.714, 2.42, 1.816]]}}, "structure_relaxed_by_dft": {"cubic_cell_side_angstrom": 11.968, "positions_angstrom": {"La": [[10.778, 8.963, 6.248], [11.744, 6.608, 3.889], [9.699, 11.606, 2.942], [2.35, 7.562, 6.559], [10.751, 2.578, 4.748], [11.412, 11.365, 11.604], [10.397, 7.795, 0.476], [2.027, 10.709, 9.09], [4.969, 11.034, 3.968], [5.617, 3.282, 10.61], [11.837, 7.55, 9.11], [5.782, 8.012, 5.978], [8.168, 6.856, 9.604], [8.694, 1.93, 0.415], [1.587, 11.124, 5.438], [11.185, 4.14, 10.961], [2.196, 4.761, 1.269], [1.043, 1.383, 2.18], [3.868, 10.793, 0.597], [4.137, 1.145, 7.207], [5.52, 4.967, 7.478], [7.035, 2.636, 4.95], [5.871, 6.765, 0.398], [0.13, 1.588, 8.058], [4.653, 8.409, 9.701], [8.38, 1.991, 8.276], [3.399, 7.739, 3.055], [3.023, 4.0, 4.924], [8.186, 8.529, 3.38], [2.69, 5.254, 9.478]], "N": [[7.986, 8.087, 11.703], [5.86, 5.763, 10.13], [3.724, 3.247, 0.099], [7.608, 10.551, 2.161], [0.832, 3.188, 5.738], [3.741, 8.27, 0.079], [1.846, 0.334, 7.47], [6.204, 1.561, 9.048], [4.4, 10.585, 8.482], [0.241, 9.125, 10.864], [7.83, 5.008, 4.403], [5.856, 10.369, 11.131], [1.249, 5.87, 11.24], [8.955, 11.303, 10.981], [1.035, 7.762, 1.746], [10.75, 9.877, 1.704], [11.94, 6.741, 6.574], [7.634, 11.021, 8.032]], "O": [[7.188, 5.43, 1.764], [4.447, 0.561, 2.101], [4.513, 7.179, 7.724], [0.466, 4.065, 8.9], [5.994, 7.613, 3.355], [2.71, 2.987, 2.753], [10.236, 6.278, 10.333], [8.736, 2.611, 3.018], [3.781, 8.91, 5.176], [3.356, 0.291, 10.857], [4.793, 3.128, 6.26], [7.444, 6.588, 7.267], [6.393, 2.437, 0.646], [8.869, 1.205, 5.871], [4.338, 5.706, 2.043], [0.755, 0.929, 10.15], [6.775, 9.834, 5.087], [4.93, 5.837, 5.227], [11.93, 0.394, 4.009], [3.459, 0.276, 5.092], [9.46, 2.628, 10.185], [2.413, 5.239, 7.166], [0.968, 9.435, 7.312], [9.466, 7.319, 5.199], [5.405, 3.471, 3.445], [0.405, 9.101, 4.353], [3.362, 2.925, 9.275], [2.065, 6.129, 4.179], [2.359, 7.766, 9.377], [6.224, 0.478, 5.484], [10.544, 11.778, 8.245], [9.559, 4.076, 0.669], [1.347, 11.354, 1.103], [9.752, 6.731, 2.407], [10.253, 4.162, 6.549], [9.74, 8.621, 8.55], [9.359, 10.353, 4.972], [7.577, 3.863, 7.03], [10.744, 1.002, 1.284], [0.995, 2.906, 0.23], [2.92, 10.03, 2.791], [10.938, 4.451, 3.402]], "Zr": [[7.633, 10.11, 0.133], [9.038, 4.697, 2.514], [2.44, 2.024, 10.834], [1.754, 7.848, 11.68], [9.289, 10.553, 9.106], [8.773, 5.552, 6.092], [7.834, 11.334, 6.005], [5.971, 5.493, 3.446], [0.735, 9.676, 2.391], [0.323, 4.723, 6.962], [5.989, 11.467, 9.385], [4.683, 2.491, 1.803]]}}, "run_times": ["melt and quench on the learned potential PET-MAD-S 1.6 (with VASP's single points, to correct its pressure), 6 runs (97 to 104 atoms): 4,704 to 13,498 s each on 4 vCPUs (AMD EPYC, Intel Xeon).", "r²SCAN+rVV10 relaxation in VASP, 6 runs (97 to 104 atoms): 1,159 to 6,214 s each on 16 vCPUs (AMD EPYC, Intel Xeon).", "r²SCAN response to a field in VASP, 4 runs (97 to 104 atoms): 4,698 to 8,939 s each on 16 vCPUs (AMD EPYC).", "r²SCAN+rVV10 force constants in VASP, 4 runs (97 to 104 atoms): 1,367 to 3,617 s each on 16 vCPUs (AMD EPYC, Intel Xeon).", "r²SCAN+rVV10 elastic constants in VASP, 5 runs (97 to 104 atoms): 1,809 to 4,937 s each on 16 vCPUs (AMD EPYC, Intel Xeon).", "HSE06 levels in VASP, 4 runs (97 to 104 atoms): 457 to 1,653 s each on 16 vCPUs (AMD EPYC, Intel Xeon).", "r²SCAN optical spectrum in VASP, 4 runs (97 to 104 atoms): 1,153 to 3,644 s each on 16 vCPUs (AMD EPYC, Intel Xeon).", "r²SCAN+rVV10 elastic constants in VASP, with no result: 3,368 s on 16 vCPUs (AMD EPYC)."]}